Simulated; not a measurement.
{"formula": "MgH2", "space_group": "P4_2/mnm", "property": "the gap and the moments in a hybrid functional", "method": {"name": "a hybrid functional, starting from the crystal as relaxed in r²SCAN", "program": "dft", "settings": {"hybrid": "r2SCAN0"}, "run_in": "r²SCAN0", "as_run": ["The DFT code calculated the crystal as relaxed in r²SCAN, with no atom moved, in r²SCAN0, which has 25% exact exchange at every range, with the rest of exchange and correlation from r²SCAN."], "in_general": "Bands and any moments are made self-consistent in the hybrid from the ground state's magnetic order, with atoms held and without spin–orbit coupling. The less a crystal screens, the more exact exchange it needs. In our tests against 125 nonmagnetic solids' measured gaps, HSE06 was mostly nearer where PBE0 gave under 5 eV, which averaged 0.5 too wide. PBE0 was nearer above. Beyond 6.5 eV both fell short. The DFT code gives the levels and the moments, and our own scripts find the band edges among them."}, "notes": ["The DFT code calculated the crystal as relaxed in r²SCAN, with no atom moved, in r²SCAN0, which has 25% exact exchange at every range, with the rest of exchange and correlation from r²SCAN."], "structure": {"cell": {"a": 4.484, "c": 2.997}, "sites": [["Mg", "2a", 0, 0, 0], ["H", "4f", 0.3047, 0.3047, 0]], "relaxed_in": "r²SCAN", "starting_structure": "a measured one from the Crystallography Open Database"}, "values": {"band_gap_by_r²SCAN0_in_eV": 6.0}, "notes_on_the_results": {"notes": ["Band gap (r²SCAN0): 6.00 eV, indirect, from a point near k = (0.14, 0.14, 0.04) to a point near k = (0.4, 0.4, 0.5). The least direct gap is 6.96 eV, at a point near k = (0.36, 0.36, 0.5). r²SCAN's own gap is 4.38 eV, and its least direct gap is 5.26 eV. Here k is in the reciprocal axes of the conventional cell."]}, "run_times": {"this_calculation": ["r²SCAN0 single point with band energies (6 atoms, 108 k-points, bands at 6 k-points): 12 s on 16 vCPUs (Intel Xeon)."]}}